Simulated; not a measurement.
{"material": "Nb₃Rh on diamond(110)", "family": "contacts to diamond", "design": {"semiconductor": "diamond", "face": "(110)", "contact": "Nb3Rh", "termination": null}, "name": "Nb₃Rh on diamond(110)", "semiconductor": "diamond", "semiconductor_face": "(110)", "contact": "Nb3Rh", "contact_structure": "relaxed from COD 1538197", "contact_space_group": "Pm-3n", "spin": "none, so any magnetic order is left out", "terminating_element": null, "segregated_element": null, "method": "Periodic cells of alternating semiconductor and contact, each with two interfaces and its own orientation of the contact, which takes the strain. The learned potential PET-MAD chose each cell's endings and arrangement. Our DFT code then relaxed all but the semiconductor's middle in r²SCAN (PAW, 480 eV). A barrier joins r²SCAN's Fermi level to the bulk's HSE06 band edges through the electrostatic potential in that middle, with spin–orbit coupling in the valence edge. It and the interface energy are means of the cell's two interfaces. The interface energy is against the bulk semiconductor and the strained contact, whose strain energy is the learned potential's, at the chemical potentials given, which are in the middle of any range that is left free, and against the pure element for any added atoms. That with no reservoir has each cell at the potentials that favour it least, of those that the two crystals allow. A relaxation has settled once its forces are under 0.12 eV/Å and the next step promises under 0.03 eV, or once they are under 0.35 eV/Å and two steps have gained under 0.03 eV.", "check_against_measurements": {"summary": "This method failed its comparison with measurements on such contacts. Against published hole barriers of 38 contacts on bare or terminated diamond, it was 0.62 eV off (root mean square), and 0.31 eV too high on average. The difference between two contacts or terminations was 0.66 eV off, which ties with the 0.67 eV of predicting none. Compounds and interface energies are unchecked. That comparison came before terminated faces were made to keep their order, and a rerun of most of those cases was no better. The calculated gap is 5.30 eV, against a measured 5.47 (as quoted by Baumann and Nemanich, Journal of Applied Physics 83, 2072, 1998). So these values are this method's, and aren't known to be a real contact's.", "properties": {}}, "notes": ["every interface is clean and at 0 K; the search lets the outer 3 to 4 Å of each crystal mix, which for a reactive metal can take up most or all of the contact, as that may be only 11 Å thick", "the search is short and can miss the lowest arrangement, and the barriers have no image lowering or band bending", "the k-mesh is shifted to leave out the zone's centre, so states at a band's very edge aren't sampled; a negative barrier means that the Fermi level lies in the band, and its size is rough", "VASP supplied the band edges' small steps from the k-mesh to the true extrema, and the spin–orbit shift"], "electron_barrier_eV": 4.32, "hole_barrier_eV": 0.98, "hse06_band_gap_eV": 5.3, "interface_energy_J_per_m2": 3.58, "interface_energy_with_no_reservoir_J_per_m2": 3.66, "values_are": "means over the cells", "cells_without_a_result": 0, "barrier_standard_error_eV": 0.1, "barrier_standard_error_is": "from these cells' scatter", "chemical_potentials_against_the_elements_eV": {"C": 0.0, "Nb": -0.21, "Rh": -0.63}, "cells": [{"contact_face": "(110)", "contact_strains_percent": [-2.2, -2.2], "area_angstrom2": 35.9, "formula": "C114Nb20Rh6", "electron_barrier_eV": 4.42, "hole_barrier_eV": 0.88, "interface_energy_J_per_m2": 3.55, "k_mesh": [6, 4, 1], "largest_force_eV_per_angstrom": 0.277, "relaxation_settled": true, "thickest_mixed_layer_angstrom": 0.0, "contact_atoms": 26, "contact_atoms_over_3.6_angstrom_from_the_semiconductors": 12, "structure_from_the_learned_potential": {"lattice_angstrom": [[5.035, 0.0, 0.0], [0.0, 7.121, 0.0], [1.477, -2.925, 30.243]], "species": ["Nb", "Nb", "Rh", "Rh", "Nb", "Nb", "Nb", "Nb", "C", "C", "C", "C", "C", "C", "C", "C", "C", "C", "C", "C", "C", "C", "C", "C", "C", "C", "C", "C", "C", "C", "C", "C", "C", "C", "C", "C", "C", "C", "C", "C", "C", "C", "C", "C", "C", "C", "C", "C", "C", "C", "C", "C", "C", "C", "C", "C", "C", "C", "C", "C", "C", "C", "C", "C", "C", "C", "C", "C", "C", "C", "C", "C", "C", "C", "C", "C", "C", "C", "C", "C", "C", "C", "C", "C", "C", "C", "C", "C", "C", "C", "C", "C", "C", "C", "C", "C", "C", "C", "C", "C", "C", "C", "C", "C", "C", "C", "C", "C", "C", "C", "C", "C", "C", "C", "C", "C", "C", "C", "C", "C", "C", "C", "Nb", "Nb", "Nb", "Nb", "Rh", "Rh", "Nb", "Nb", "Nb", "Nb", "Nb", "Nb", "Rh", "Rh", "Nb", "Nb", "Nb", "Nb"], "cartesian_positions_angstrom": [[4.283, 0.09, -11.141], [1.797, 1.981, -11.082], [1.758, 6.321, -10.28], [4.24, 2.823, -10.215], [4.555, 5.342, -8.961], [1.951, 3.869, -8.84], [0.206, 1.032, -8.584], [2.685, 0.853, -8.539], [0.016, 3.28, -8.333], [1.26, 5.409, -6.976], [5.031, 6.254, -6.944], [5.014, 2.637, -6.939], [2.51, 2.63, -6.935], [2.513, 6.266, -6.939], [3.757, 5.418, -6.901], [3.782, 1.771, -6.844], [1.285, 1.766, -6.822], [1.261, 4.461, -5.706], [3.771, 4.457, -5.702], [2.519, 3.578, -5.696], [5.036, 3.591, -5.699], [5.032, 0.015, -5.652], [2.514, 0.012, -5.637], [3.775, 0.889, -5.622], [1.26, 0.883, -5.615], [1.259, 5.348, -4.409], [5.038, 2.684, -4.418], [3.778, 5.338, -4.407], [5.033, 6.229, -4.411], [2.522, 6.229, -4.402], [2.518, 2.68, -4.409], [3.779, 1.789, -4.386], [1.259, 1.787, -4.383], [0.0, 0.0, -3.147], [3.777, 4.451, -3.147], [0.0, 3.561, -3.147], [3.777, 0.89, -3.147], [2.518, 0.0, -3.147], [1.259, 4.451, -3.147], [2.518, 3.561, -3.147], [1.259, 0.89, -3.147], [1.259, 1.78, -1.888], [0.0, 6.231, -1.888], [1.259, 5.341, -1.888], [0.0, 2.67, -1.888], [3.777, 1.78, -1.888], [2.518, 6.231, -1.888], [3.777, 5.341, -1.888], [2.518, 2.67, -1.888], [2.518, 3.561, -0.629], [1.259, 0.89, -0.629], [2.518, 0.0, -0.629], [1.259, 4.451, -0.629], [0.0, 3.561, -0.629], [3.777, 0.89, -0.629], [0.0, 0.0, -0.629], [3.777, 4.451, -0.629], [3.777, 5.341, 0.629], [2.518, 2.67, 0.629], [3.777, 1.78, 0.629], [2.518, 6.231, 0.629], [1.259, 5.341, 0.629], [0.0, 2.67, 0.629], [1.259, 1.78, 0.629], [0.0, 6.231, 0.629], [0.0, 0.0, 1.888], [3.777, 4.451, 1.888], [0.0, 3.561, 1.888], [3.777, 0.89, 1.888], [2.518, 0.0, 1.888], [1.259, 4.451, 1.888], [2.518, 3.561, 1.888], [1.259, 0.89, 1.888], [1.259, 1.78, 3.147], [0.0, 6.231, 3.147], [1.259, 5.341, 3.147], [0.0, 2.67, 3.147], [3.777, 1.78, 3.147], [2.518, 6.231, 3.147], [3.777, 5.341, 3.147], [2.518, 2.67, 3.147], [3.774, 0.893, 4.399], [2.523, 3.563, 4.401], [1.257, 4.448, 4.405], [1.262, 0.894, 4.399], [0.001, 0.004, 4.403], [2.517, -0.005, 4.41], [-0.004, 3.559, 4.404], [3.779, 4.456, 4.407], [2.513, 2.672, 5.654], [1.257, 1.775, 5.657], [3.776, 1.78, 5.653], [5.034, 6.228, 5.665], [0.003, 2.674, 5.667], [1.257, 5.338, 5.668], [2.518, 6.22, 5.669], [3.778, 5.34, 5.671], [3.778, 0.888, 6.904], [1.256, 0.881, 6.905], [2.52, 3.566, 6.917], [5.034, 7.109, 6.934], [5.033, 3.58, 6.929], [2.519, 7.113, 6.926], [1.262, 4.454, 6.931], [3.771, 4.458, 6.938], [3.779, 1.79, 8.137], [1.256, 1.786, 8.138], [2.523, 2.66, 8.153], [5.036, 2.664, 8.164], [5.038, 6.212, 8.222], [1.261, 5.337, 8.226], [2.515, 6.216, 8.221], [3.778, 5.343, 8.233], [3.743, 0.913, 9.342], [1.244, 0.901, 9.359], [1.282, 4.376, 9.429], [2.529, 3.528, 9.453], [0.008, 0.039, 9.465], [5.043, 3.538, 9.464], [2.52, 0.048, 9.457], [3.782, 4.392, 9.496], [5.006, 6.519, 10.855], [2.346, 1.83, 11.055], [4.825, 1.643, 11.107], [3.07, 5.933, 11.358], [0.451, 4.464, 11.482], [0.792, 6.972, 12.737], [3.264, 3.464, 12.813], [3.229, 0.692, 13.608], [0.742, 2.588, 13.667], [1.99, 5.208, 14.481], [4.512, 5.247, 14.499], [0.731, 0.767, 15.476], [3.255, 2.518, 15.496], [3.252, 6.995, 16.385], [0.734, 3.434, 16.383], [0.737, 6.103, 17.291], [3.25, 4.35, 17.278], [1.994, 1.625, 18.269], [4.517, 1.66, 18.292]]}, "structure_relaxed_in_r2scan": {"lattice_angstrom": [[5.035, 0.0, 0.0], [0.0, 7.121, 0.0], [1.344, -2.953, 30.334]], "species": ["Nb", "Nb", "Rh", "Rh", "Nb", "Nb", "Nb", "Nb", "C", "C", "C", "C", "C", "C", "C", "C", "C", "C", "C", "C", "C", "C", "C", "C", "C", "C", "C", "C", "C", "C", "C", "C", "C", "C", "C", "C", "C", "C", "C", "C", "C", "C", "C", "C", "C", "C", "C", "C", "C", "C", "C", "C", "C", "C", "C", "C", "C", "C", "C", "C", "C", "C", "C", "C", "C", "C", "C", "C", "C", "C", "C", "C", "C", "C", "C", "C", "C", "C", "C", "C", "C", "C", "C", "C", "C", "C", "C", "C", "C", "C", "C", "C", "C", "C", "C", "C", "C", "C", "C", "C", "C", "C", "C", "C", "C", "C", "C", "C", "C", "C", "C", "C", "C", "C", "C", "C", "C", "C", "C", "C", "C", "C", "Nb", "Nb", "Nb", "Nb", "Rh", "Rh", "Nb", "Nb", "Nb", "Nb", "Nb", "Nb", "Rh", "Rh", "Nb", "Nb", "Nb", "Nb"], "cartesian_positions_angstrom": [[4.413, 0.088, -11.169], [1.882, 2.04, -11.081], [1.912, 6.412, -10.416], [4.296, 2.793, -10.241], [4.707, 5.305, -9.003], [2.146, 3.955, -8.759], [0.256, 0.995, -8.588], [2.715, 0.669, -8.541], [0.079, 3.285, -8.359], [1.247, 5.404, -6.956], [5.011, 6.233, -6.954], [5.043, 2.634, -6.946], [2.515, 2.628, -6.942], [2.491, 6.274, -6.909], [3.719, 5.39, -6.933], [3.791, 1.778, -6.868], [1.29, 1.757, -6.828], [1.247, 4.45, -5.715], [3.76, 4.443, -5.715], [2.506, 3.564, -5.685], [5.03, 3.579, -5.695], [5.022, 0.01, -5.667], [2.516, 0.007, -5.634], [3.775, 0.894, -5.638], [1.256, 0.876, -5.625], [1.255, 5.339, -4.42], [5.036, 2.678, -4.414], [3.775, 5.337, -4.417], [5.032, 6.224, -4.418], [2.516, 6.227, -4.403], [2.513, 2.675, -4.41], [3.777, 1.793, -4.391], [1.254, 1.783, -4.391], [0.0, 0.0, -3.147], [3.777, 4.451, -3.147], [0.0, 3.561, -3.147], [3.777, 0.89, -3.147], [2.518, 0.0, -3.147], [1.259, 4.451, -3.147], [2.518, 3.561, -3.147], [1.259, 0.89, -3.147], [1.259, 1.78, -1.888], [0.0, 6.231, -1.888], [1.259, 5.341, -1.888], [0.0, 2.67, -1.888], [3.777, 1.78, -1.888], [2.518, 6.231, -1.888], [3.777, 5.341, -1.888], [2.518, 2.67, -1.888], [2.518, 3.561, -0.629], [1.259, 0.89, -0.629], [2.518, 0.0, -0.629], [1.259, 4.451, -0.629], [0.0, 3.561, -0.629], [3.777, 0.89, -0.629], [0.0, 0.0, -0.629], [3.777, 4.451, -0.629], [3.777, 5.341, 0.629], [2.518, 2.67, 0.629], [3.777, 1.78, 0.629], [2.518, 6.231, 0.629], [1.259, 5.341, 0.629], [0.0, 2.67, 0.629], [1.259, 1.78, 0.629], [0.0, 6.231, 0.629], [0.0, 0.0, 1.888], [3.777, 4.451, 1.888], [0.0, 3.561, 1.888], [3.777, 0.89, 1.888], [2.518, 0.0, 1.888], [1.259, 4.451, 1.888], [2.518, 3.561, 1.888], [1.259, 0.89, 1.888], [1.259, 1.78, 3.147], [0.0, 6.231, 3.147], [1.259, 5.341, 3.147], [0.0, 2.67, 3.147], [3.777, 1.78, 3.147], [2.518, 6.231, 3.147], [3.777, 5.341, 3.147], [2.518, 2.67, 3.147], [3.779, 0.896, 4.406], [2.517, 3.564, 4.401], [1.262, 4.459, 4.412], [1.263, 0.893, 4.406], [0.002, 0.004, 4.406], [2.522, 0.001, 4.406], [0.008, 3.565, 4.409], [3.781, 4.449, 4.407], [2.526, 2.677, 5.656], [1.263, 1.787, 5.66], [3.783, 1.779, 5.662], [5.042, 6.231, 5.668], [0.003, 2.675, 5.666], [1.264, 5.347, 5.677], [2.524, 6.232, 5.668], [3.784, 5.344, 5.669], [3.784, 0.885, 6.91], [1.265, 0.892, 6.912], [2.526, 3.567, 6.919], [5.046, 7.12, 6.931], [5.044, 3.575, 6.934], [2.52, 7.117, 6.93], [1.268, 4.456, 6.935], [3.783, 4.455, 6.933], [3.789, 1.798, 8.139], [1.265, 1.791, 8.158], [2.531, 2.666, 8.149], [5.052, 2.671, 8.182], [5.037, 6.216, 8.213], [1.271, 5.35, 8.229], [2.526, 6.227, 8.206], [3.787, 5.341, 8.23], [3.749, 0.917, 9.343], [1.249, 0.901, 9.382], [1.315, 4.41, 9.45], [2.54, 3.522, 9.423], [-0.001, 0.042, 9.463], [5.06, 3.565, 9.472], [2.522, 0.048, 9.46], [3.785, 4.39, 9.473], [4.962, 6.513, 10.877], [2.33, 2.002, 11.056], [4.789, 1.682, 11.102], [2.897, 5.843, 11.274], [0.338, 4.493, 11.519], [0.754, 7.008, 12.756], [3.14, 3.39, 12.926], [3.171, 0.641, 13.596], [0.64, 2.592, 13.682], [1.921, 5.208, 14.507], [4.444, 5.231, 14.55], [0.682, 0.766, 15.52], [3.19, 2.488, 15.55], [3.203, 6.986, 16.423], [0.685, 3.425, 16.424], [0.687, 6.084, 17.327], [3.214, 4.361, 17.296], [1.96, 1.618, 18.299], [4.482, 1.642, 18.341]]}}, {"contact_face": "(100)", "contact_strains_percent": [3.8, -2.2], "area_angstrom2": 53.8, "formula": "C168Nb40Rh14", "electron_barrier_eV": 4.22, "hole_barrier_eV": 1.08, "interface_energy_J_per_m2": 3.62, "k_mesh": [4, 4, 1], "largest_force_eV_per_angstrom": 0.231, "relaxation_settled": true, "thickest_mixed_layer_angstrom": 0.0, "contact_atoms": 54, "contact_atoms_over_3.6_angstrom_from_the_semiconductors": 38, "structure_from_the_learned_potential": {"lattice_angstrom": [[0.0, 7.121, 0.0], [-7.553, 0.0, 0.0], [-3.772, -1.774, 34.935]], "species": ["Rh", "Nb", "Nb", "Rh", "Nb", "Nb", "Nb", "Nb", "Nb", "Nb", "Nb", "Nb", "Rh", "Rh", "C", "C", "C", "C", "C", "C", "C", "C", "C", "C", "C", "C", "C", "C", "C", "C", "C", "C", "C", "C", "C", "C", "C", "C", "C", "C", "C", "C", "C", "C", "C", "C", "C", "C", "C", "C", "C", "C", "C", "C", "C", "C", "C", "C", "C", "C", "C", "C", "C", "C", "C", "C", "C", "C", "C", "C", "C", "C", "C", "C", "C", "C", "C", "C", "C", "C", "C", "C", "C", "C", "C", "C", "C", "C", "C", "C", "C", "C", "C", "C", "C", "C", "C", "C", "C", "C", "C", "C", "C", "C", "C", "C", "C", "C", "C", "C", "C", "C", "C", "C", "C", "C", "C", "C", "C", "C", "C", "C", "C", "C", "C", "C", "C", "C", "C", "C", "C", "C", "C", "C", "C", "C", "C", "C", "C", "C", "C", "C", "C", "C", "C", "C", "C", "C", "C", "C", "C", "C", "C", "C", "C", "C", "C", "C", "C", "C", "C", "C", "C", "C", "C", "C", "C", "C", "C", "C", "C", "C", "C", "C", "C", "C", "C", "C", "C", "C", "C", "C", "Rh", "Rh", "Nb", "Nb", "Nb", "Nb", "Nb", "Nb", "Nb", "Nb", "Rh", "Nb", "Nb", "Rh", "Nb", "Nb", "Rh", "Rh", "Nb", "Nb", "Nb", "Nb", "Nb", "Nb", "Rh", "Rh", "Nb", "Nb", "Nb", "Nb", "Nb", "Nb", "Rh", "Rh", "Nb", "Nb", "Nb", "Nb", "Nb", "Nb"], "cartesian_positions_angstrom": [[-1.559, 4.1, -11.213], [-6.263, 3.212, -11.146], [-0.616, 1.397, -11.133], [-5.313, 0.494, -11.163], [-2.474, 6.761, -11.101], [-4.388, 4.969, -11.104], [-7.154, 5.864, -9.571], [-3.407, 2.266, -9.428], [-6.232, 1.556, -8.782], [-0.738, 3.121, -8.768], [-2.557, 4.873, -8.73], [-4.246, 6.875, -8.702], [-5.418, 4.127, -8.604], [-1.314, 0.36, -8.5], [-2.517, 2.649, -6.989], [-3.803, 1.808, -7.005], [-6.285, 5.39, -6.979], [-0.04, 6.208, -6.975], [-5.078, 2.649, -6.92], [-1.269, 5.341, -6.907], [-1.253, 1.786, -6.897], [-3.793, 5.406, -6.892], [-2.502, 6.237, -6.882], [-5.052, 6.235, -6.834], [-7.529, 2.598, -6.826], [-6.299, 1.782, -6.741], [-2.534, 3.576, -5.702], [-5.044, 3.586, -5.687], [-6.304, 4.458, -5.695], [-3.782, 4.45, -5.683], [-3.771, 0.893, -5.699], [-1.264, 4.42, -5.678], [-0.016, 7.109, -5.678], [-2.51, 0.024, -5.664], [-7.551, 3.576, -5.656], [-1.263, 0.886, -5.658], [-5.029, 0.011, -5.624], [-6.296, 0.846, -5.61], [-3.773, 1.784, -4.421], [-2.521, 2.671, -4.423], [-0.004, 6.219, -4.41], [-5.042, 2.663, -4.408], [-6.295, 5.34, -4.407], [-1.267, 5.335, -4.413], [-3.778, 5.338, -4.399], [-1.259, 1.782, -4.401], [-2.526, 6.23, -4.402], [-5.031, 6.228, -4.384], [-7.556, 2.674, -4.389], [-6.308, 1.773, -4.38], [0.0, 0.0, -3.147], [-1.259, 4.451, -3.147], [0.0, 3.561, -3.147], [-1.259, 0.89, -3.147], [-5.036, 0.0, -3.147], [-6.294, 4.451, -3.147], [-5.036, 3.561, -3.147], [-6.294, 0.89, -3.147], [-2.518, 0.0, -3.147], [-3.777, 4.451, -3.147], [-2.518, 3.561, -3.147], [-3.777, 0.89, -3.147], [-6.294, 1.78, -1.888], [0.0, 6.231, -1.888], [-6.294, 5.341, -1.888], [0.0, 2.67, -1.888], [-3.777, 1.78, -1.888], [-5.036, 6.231, -1.888], [-3.777, 5.341, -1.888], [-5.036, 2.67, -1.888], [-1.259, 1.78, -1.888], [-2.518, 6.231, -1.888], [-1.259, 5.341, -1.888], [-2.518, 2.67, -1.888], [-5.036, 3.561, -0.629], [-6.294, 0.89, -0.629], [-5.036, 0.0, -0.629], [-6.294, 4.451, -0.629], [-2.518, 3.561, -0.629], [-3.777, 0.89, -0.629], [-2.518, 0.0, -0.629], [-3.777, 4.451, -0.629], [0.0, 3.561, -0.629], [-1.259, 0.89, -0.629], [0.0, 0.0, -0.629], [-1.259, 4.451, -0.629], [-3.777, 5.341, 0.629], [-5.036, 2.67, 0.629], [-3.777, 1.78, 0.629], [-5.036, 6.231, 0.629], [-1.259, 5.341, 0.629], [-2.518, 2.67, 0.629], [-1.259, 1.78, 0.629], [-2.518, 6.231, 0.629], [-6.294, 5.341, 0.629], [-7.553, 2.67, 0.629], [-6.294, 1.78, 0.629], [-7.553, 6.231, 0.629], [-2.518, 0.0, 1.888], [-3.777, 4.451, 1.888], [-2.518, 3.561, 1.888], [-3.777, 0.89, 1.888], [0.0, 0.0, 1.888], [-1.259, 4.451, 1.888], [0.0, 3.561, 1.888], [-1.259, 0.89, 1.888], [-5.036, 0.0, 1.888], [-6.294, 4.451, 1.888], [-5.036, 3.561, 1.888], [-6.294, 0.89, 1.888], [-1.259, 1.78, 3.147], [-2.518, 6.231, 3.147], [-1.259, 5.341, 3.147], [-2.518, 2.67, 3.147], [-6.294, 1.78, 3.147], [-7.553, 6.231, 3.147], [-6.294, 5.341, 3.147], [-7.553, 2.67, 3.147], [-3.777, 1.78, 3.147], [-5.036, 6.231, 3.147], [-3.777, 5.341, 3.147], [-5.036, 2.67, 3.147], [-2.521, -0.003, 4.401], [-3.78, 0.892, 4.404], [-1.268, 4.452, 4.402], [-3.779, 4.447, 4.404], [-2.524, 3.555, 4.412], [-5.041, 0.0, 4.407], [-0.004, 3.566, 4.401], [-5.039, 3.56, 4.406], [-6.3, 0.892, 4.411], [-1.258, 0.886, 4.403], [-6.296, 4.452, 4.407], [0.001, -0.001, 4.408], [-2.515, 6.228, 5.655], [-1.255, 5.336, 5.659], [-3.777, 1.785, 5.664], [-3.779, 5.341, 5.662], [-0.003, 2.676, 5.668], [-2.51, 2.661, 5.672], [-5.038, 2.67, 5.664], [-6.298, 1.791, 5.671], [-5.036, 6.231, 5.666], [-6.294, 5.342, 5.67], [-1.252, 1.773, 5.67], [-0.001, 6.231, 5.674], [-2.516, 7.118, 6.897], [-1.259, 4.447, 6.91], [-3.774, 0.889, 6.91], [-7.558, 3.558, 6.932], [-6.303, 4.445, 6.927], [-5.044, 3.554, 6.927], [-5.036, 0.005, 6.922], [-2.525, 3.563, 6.932], [-1.255, 0.889, 6.936], [-3.786, 4.438, 6.928], [-6.294, 0.894, 6.94], [-7.544, 0.01, 6.948], [-2.516, 6.197, 8.128], [-1.257, 5.354, 8.145], [-3.777, 1.788, 8.179], [-5.033, 6.224, 8.172], [-6.282, 5.365, 8.186], [-5.034, 2.656, 8.198], [-3.784, 5.331, 8.195], [-1.263, 1.8, 8.213], [-7.551, 2.661, 8.211], [-2.527, 2.672, 8.213], [-7.549, 6.231, 8.215], [-6.296, 1.786, 8.223], [-2.505, 0.002, 9.261], [-3.741, 0.804, 9.34], [-1.26, 4.457, 9.352], [-6.266, 4.455, 9.398], [-7.554, 3.629, 9.406], [-5.016, 7.117, 9.416], [-5.028, 3.57, 9.427], [-1.284, 0.86, 9.44], [-3.794, 4.428, 9.489], [-2.488, 3.61, 9.491], [-6.279, 0.86, 9.509], [-0.012, 0.018, 9.524], [-5.074, 5.699, 11.024], [-1.636, 2.353, 11.126], [-0.458, 5.09, 11.219], [-6.317, 3.099, 11.246], [-4.496, 1.341, 11.284], [-2.438, 6.896, 11.3], [-7.171, 0.488, 11.945], [-3.366, 4.085, 12.107], [-0.6, 3.185, 13.621], [-6.241, 4.981, 13.621], [-1.527, 5.836, 13.679], [-4.382, 6.736, 13.652], [-2.472, 1.429, 13.667], [-5.326, 2.315, 13.728], [-3.426, 4.075, 14.851], [-7.205, 0.515, 14.811], [-1.535, 2.306, 16.18], [-5.319, 5.863, 16.175], [-0.603, 4.966, 16.172], [-4.386, 1.394, 16.193], [-2.47, 6.762, 16.186], [-6.259, 3.198, 16.179], [-3.433, 4.084, 17.422], [-7.21, 0.522, 17.425], [-1.54, 5.861, 18.726], [-5.318, 2.307, 18.726], [-0.606, 3.209, 18.728], [-4.384, 6.765, 18.728], [-6.251, 4.964, 18.728], [-2.47, 1.406, 18.728], [-3.431, 4.084, 20.036], [-7.209, 0.521, 20.033], [-1.538, 2.31, 21.273], [-5.321, 5.866, 21.277], [-0.605, 4.971, 21.284], [-4.388, 1.398, 21.261], [-2.473, 6.768, 21.27], [-6.262, 3.202, 21.278], [-3.428, 4.085, 22.608], [-7.21, 0.523, 22.646]]}, "structure_relaxed_in_r2scan": {"lattice_angstrom": [[0.0, 7.121, 0.0], [-7.553, 0.0, 0.0], [-3.782, -1.79, 34.992]], "species": ["Rh", "Nb", "Nb", "Rh", "Nb", "Nb", "Nb", "Nb", "Nb", "Nb", "Nb", "Nb", "Rh", "Rh", "C", "C", "C", "C", "C", "C", "C", "C", "C", "C", "C", "C", "C", "C", "C", "C", "C", "C", "C", "C", "C", "C", "C", "C", "C", "C", "C", "C", "C", "C", "C", "C", "C", "C", "C", "C", "C", "C", "C", "C", "C", "C", "C", "C", "C", "C", "C", "C", "C", "C", "C", "C", "C", "C", "C", "C", "C", "C", "C", "C", "C", "C", "C", "C", "C", "C", "C", "C", "C", "C", "C", "C", "C", "C", "C", "C", "C", "C", "C", "C", "C", "C", "C", "C", "C", "C", "C", "C", "C", "C", "C", "C", "C", "C", "C", "C", "C", "C", "C", "C", "C", "C", "C", "C", "C", "C", "C", "C", "C", "C", "C", "C", "C", "C", "C", "C", "C", "C", "C", "C", "C", "C", "C", "C", "C", "C", "C", "C", "C", "C", "C", "C", "C", "C", "C", "C", "C", "C", "C", "C", "C", "C", "C", "C", "C", "C", "C", "C", "C", "C", "C", "C", "C", "C", "C", "C", "C", "C", "C", "C", "C", "C", "C", "C", "C", "C", "C", "C", "Rh", "Rh", "Nb", "Nb", "Nb", "Nb", "Nb", "Nb", "Nb", "Nb", "Rh", "Nb", "Nb", "Rh", "Nb", "Nb", "Rh", "Rh", "Nb", "Nb", "Nb", "Nb", "Nb", "Nb", "Rh", "Rh", "Nb", "Nb", "Nb", "Nb", "Nb", "Nb", "Rh", "Rh", "Nb", "Nb", "Nb", "Nb", "Nb", "Nb"], "cartesian_positions_angstrom": [[-1.542, 4.117, -11.218], [-6.239, 3.24, -11.136], [-0.601, 1.452, -11.13], [-5.292, 0.554, -11.16], [-2.454, 6.779, -11.112], [-4.393, 5.037, -11.125], [-7.15, 5.903, -9.584], [-3.391, 2.33, -9.371], [-6.223, 1.625, -8.773], [-0.694, 3.215, -8.727], [-2.551, 4.934, -8.755], [-4.203, 6.95, -8.699], [-5.391, 4.208, -8.607], [-1.286, 0.42, -8.56], [-2.508, 2.651, -6.972], [-3.796, 1.812, -6.991], [-6.282, 5.397, -6.948], [-0.021, 6.212, -6.958], [-5.057, 2.651, -6.907], [-1.244, 5.342, -6.907], [-1.251, 1.783, -6.896], [-3.804, 5.394, -6.888], [-2.508, 6.222, -6.898], [-5.063, 6.249, -6.841], [-7.53, 2.601, -6.818], [-6.287, 1.791, -6.738], [-2.527, 3.57, -5.71], [-5.047, 3.581, -5.684], [-6.31, 4.453, -5.692], [-3.786, 4.447, -5.683], [-3.779, 0.892, -5.697], [-1.267, 4.436, -5.68], [-0.004, 7.112, -5.679], [-2.519, 0.02, -5.674], [-7.558, 3.571, -5.655], [-1.256, 0.876, -5.663], [-5.031, 0.011, -5.635], [-6.29, 0.856, -5.619], [-3.774, 1.79, -4.425], [-2.522, 2.673, -4.424], [-0.002, 6.219, -4.412], [-5.04, 2.672, -4.41], [-6.295, 5.337, -4.418], [-1.265, 5.339, -4.411], [-3.774, 5.34, -4.405], [-1.26, 1.784, -4.407], [-2.521, 6.231, -4.412], [-5.031, 6.226, -4.393], [-7.552, 2.672, -4.394], [-6.297, 1.778, -4.384], [0.0, 0.0, -3.147], [-1.259, 4.451, -3.147], [0.0, 3.561, -3.147], [-1.259, 0.89, -3.147], [-5.036, 0.0, -3.147], [-6.294, 4.451, -3.147], [-5.036, 3.561, -3.147], [-6.294, 0.89, -3.147], [-2.518, 0.0, -3.147], [-3.777, 4.451, -3.147], [-2.518, 3.561, -3.147], [-3.777, 0.89, -3.147], [-6.294, 1.78, -1.888], [0.0, 6.231, -1.888], [-6.294, 5.341, -1.888], [0.0, 2.67, -1.888], [-3.777, 1.78, -1.888], [-5.036, 6.231, -1.888], [-3.777, 5.341, -1.888], [-5.036, 2.67, -1.888], [-1.259, 1.78, -1.888], [-2.518, 6.231, -1.888], [-1.259, 5.341, -1.888], [-2.518, 2.67, -1.888], [-5.036, 3.561, -0.629], [-6.294, 0.89, -0.629], [-5.036, 0.0, -0.629], [-6.294, 4.451, -0.629], [-2.518, 3.561, -0.629], [-3.777, 0.89, -0.629], [-2.518, 0.0, -0.629], [-3.777, 4.451, -0.629], [0.0, 3.561, -0.629], [-1.259, 0.89, -0.629], [0.0, 0.0, -0.629], [-1.259, 4.451, -0.629], [-3.777, 5.341, 0.629], [-5.036, 2.67, 0.629], [-3.777, 1.78, 0.629], [-5.036, 6.231, 0.629], [-1.259, 5.341, 0.629], [-2.518, 2.67, 0.629], [-1.259, 1.78, 0.629], [-2.518, 6.231, 0.629], [-6.294, 5.341, 0.629], [-7.553, 2.67, 0.629], [-6.294, 1.78, 0.629], [-7.553, 6.231, 0.629], [-2.518, 0.0, 1.888], [-3.777, 4.451, 1.888], [-2.518, 3.561, 1.888], [-3.777, 0.89, 1.888], [0.0, 0.0, 1.888], [-1.259, 4.451, 1.888], [0.0, 3.561, 1.888], [-1.259, 0.89, 1.888], [-5.036, 0.0, 1.888], [-6.294, 4.451, 1.888], [-5.036, 3.561, 1.888], [-6.294, 0.89, 1.888], [-1.259, 1.78, 3.147], [-2.518, 6.231, 3.147], [-1.259, 5.341, 3.147], [-2.518, 2.67, 3.147], [-6.294, 1.78, 3.147], [-7.553, 6.231, 3.147], [-6.294, 5.341, 3.147], [-7.553, 2.67, 3.147], [-3.777, 1.78, 3.147], [-5.036, 6.231, 3.147], [-3.777, 5.341, 3.147], [-5.036, 2.67, 3.147], [-2.515, -0.003, 4.401], [-3.773, 0.89, 4.401], [-1.252, 4.45, 4.402], [-3.775, 4.448, 4.407], [-2.512, 3.562, 4.406], [-5.032, -0.002, 4.408], [0.004, 3.556, 4.41], [-5.034, 3.559, 4.408], [-6.292, 0.885, 4.408], [-1.258, 0.891, 4.408], [-6.292, 4.448, 4.406], [-0.0, -0.0, 4.411], [-2.516, 6.227, 5.652], [-1.255, 5.338, 5.656], [-3.774, 1.779, 5.657], [-3.777, 5.336, 5.667], [0.003, 2.664, 5.67], [-2.516, 2.672, 5.668], [-5.037, 2.664, 5.665], [-6.294, 1.774, 5.672], [-5.037, 6.225, 5.665], [-6.298, 5.338, 5.668], [-1.257, 1.779, 5.672], [0.001, 6.232, 5.674], [-2.52, 7.118, 6.892], [-1.25, 4.449, 6.909], [-3.775, 0.892, 6.907], [-7.549, 3.558, 6.925], [-6.291, 4.445, 6.928], [-5.036, 3.552, 6.926], [-5.031, -0.002, 6.923], [-2.516, 3.564, 6.932], [-1.26, 0.89, 6.932], [-3.779, 4.443, 6.936], [-6.292, 0.888, 6.944], [-7.548, 0.006, 6.947], [-2.511, 6.201, 8.131], [-1.253, 5.353, 8.154], [-3.772, 1.793, 8.171], [-5.036, 6.217, 8.183], [-6.294, 5.352, 8.191], [-5.036, 2.652, 8.198], [-3.777, 5.337, 8.2], [-1.268, 1.801, 8.203], [-7.558, 2.662, 8.204], [-2.525, 2.678, 8.205], [-7.549, 6.231, 8.218], [-6.296, 1.787, 8.227], [-2.507, 0.011, 9.253], [-3.75, 0.82, 9.334], [-1.286, 4.467, 9.358], [-6.284, 4.438, 9.416], [-7.58, 3.612, 9.406], [-5.026, 7.126, 9.414], [-5.021, 3.559, 9.424], [-1.279, 0.871, 9.425], [-3.798, 4.429, 9.475], [-2.506, 3.616, 9.465], [-6.285, 0.87, 9.491], [-0.02, 0.032, 9.509], [-5.065, 5.759, 11.076], [-1.618, 2.423, 11.127], [-0.428, 5.166, 11.217], [-6.33, 3.15, 11.271], [-4.471, 1.431, 11.244], [-2.45, 6.961, 11.287], [-7.171, 0.547, 11.887], [-3.376, 4.118, 12.098], [-0.62, 3.25, 13.641], [-6.233, 4.993, 13.628], [-1.518, 5.889, 13.675], [-4.38, 6.786, 13.646], [-2.466, 1.454, 13.652], [-5.322, 2.331, 13.735], [-3.426, 4.108, 14.847], [-7.183, 0.555, 14.793], [-1.523, 2.333, 16.189], [-5.306, 5.891, 16.206], [-0.575, 5.004, 16.192], [-4.358, 1.425, 16.218], [-2.46, 6.782, 16.208], [-6.246, 3.215, 16.193], [-3.416, 4.1, 17.441], [-7.203, 0.553, 17.462], [-1.52, 5.879, 18.754], [-5.317, 2.308, 18.754], [-0.594, 3.24, 18.754], [-4.37, 6.775, 18.754], [-6.235, 4.97, 18.754], [-2.464, 1.423, 18.754], [-3.417, 4.098, 20.067], [-7.204, 0.551, 20.046], [-1.524, 2.331, 21.319], [-5.306, 5.889, 21.302], [-0.576, 5.002, 21.316], [-4.359, 1.423, 21.29], [-2.462, 6.78, 21.3], [-6.247, 3.213, 21.315], [-3.427, 4.105, 22.661], [-7.185, 0.552, 22.715]]}}], "notes_on_the_results": {"notes": ["the search could add or remove atoms at the chemical potentials given, as if from a reservoir, and the interface energy includes what that gained; had the two crystals been their only source, with pure elements left over, the same cells would give 3.66 J/m², or less if those elements reacted in turn"]}, "run_times": ["structure search with the learned potential PET-MAD, 3 runs (140 to 222 atoms): 795 to 2,432 s each on 16 vCPUs (AMD EPYC).", "r²SCAN relaxation in our DFT code, 2 runs (140 to 222 atoms): 167 to 421 s each on 16 vCPUs (AMD EPYC).", "r²SCAN single point in our DFT code (140 atoms): 258 s on 16 vCPUs (AMD EPYC).", "r²SCAN single point in our DFT code (222 atoms): 258 s on 16 vCPUs (AMD EPYC)."]}